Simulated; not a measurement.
{"subject": "A step of wet etching: the Si–Si bond of Si(OSiH₃)₂(SiH₃)–SiH₃, attacked in water by HF, with 3 further water molecules", "context": "The cluster is a free molecule that stands for one site of silicon under its native oxide, with no lattice to hold it. The etchant is met in dilute HF. Clusters and etchants are crossed systematically, so this needn't be a workable etch, and one step's rate isn't a film's etch rate.", "cluster_smiles": "[SiH3]O[Si:1]([SiH3])(O[SiH3])[SiH3:2]", "etchant_smiles": "[FH:3]", "numbered_atoms": "1 is the centre, 2 leaves it, and 3 or an atom like it attacks. Protons on N, O, S and halogens are free to move, so the names are of the starting forms.", "total_charge": 0, "method": {"search": "A learned potential (OrbMol-v2), with a correction for the solvent that we fitted to DFT, searched at random for the complexes, intermediates and saddles, with protons passing directly or by way of the other molecules. It kept only paths on which the named etchant breaks the named bond, though a water may bind the centre too, and which leave the cluster's other bonds whole. So an attack by another of the molecules, on another bond or on a capping group may be faster. Most of that search ran on a quicker network that we taught to copy the potential, which then refined the lowest. All structures are closed shells, so no path by way of radicals, or of the solid's own electrons and holes, was searched.", "structures_and_vibrations": "B3LYP-D4 in PySCF, in a C-PCM continuum of water with SMD's radii (but at least 2 Å for metals), then converged the lowest candidates, followed each saddle downhill to both its ends by relaxations in short steps, and gave the vibrations, by differences of its forces. Its basis is def2-SVP on H to F, and def2-TZVP on heavier atoms without the main groups' f functions, with diffuse functions on N, chalcogens and halogens. Every structure, vibration and energy here is from DFT or beyond. ", "energies": "Final energies are single points by PySCF, in the def2-TZVPD basis with density fitting, in SMD's continuum of water at 25 °C, with SMD18's radii for Br and I and at least 2 Å for each metal. Elements past Kr have def2's scalar-relativistic core potentials, and there is no other relativity, no spin–orbit coupling and no counterpoise correction. The second continuum is C-PCM, with 1.2 times the van der Waals radii (1.32 Å for H, and at least 2.4 Å for metals) and no surface tensions. The values in a vacuum are on the same structures. There most ions with two or more negative charges don't bind their last electrons, which only the basis holds in. CCSD(T) is a composite estimate of its basis limit in a vacuum, with ωB97M-V's solvation energy added: Hartree–Fock in quadruple zeta, MP2's correlation extrapolated from triple and quadruple zeta (both by PySCF), and Psi4's DLPNO-CCSD(T) less its local MP2 in triple zeta, with its normal cut-offs, but for a tight one on pairs and looser ones on triples. The bases are jun-cc-pV(n+d)Z for H, B to F and Al to Cl, cc-pwCVnZ for the d block, and aug-cc-pwCVnZ less its highest diffuse shell for the heavier p block, with core potentials from Cu on. The d block's outer cores and the heavier p block's d shells are correlated, and other cores are frozen. On 14 small reactions of ours, the local approximation was 0.014 eV (0.6% of their mean size) from canonical CCSD(T) on average, and at most 0.04 eV (3%), and bound every complex a little too weakly.", "charges_and_bond_orders": "Charges, Wiberg's bond orders (both in intrinsic atomic orbitals) and frontier levels are ωB97M-V's in SMD. Atoms are numbered by their lines in that point's own structure, and angles are in degrees.", "free_energies": "A free energy adds to each method's energy the zero-point and thermal terms of a rigid rotor and harmonic oscillator, with Grimme's free-rotor entropy for soft modes, at 1 mol/L. Each state is the lowest arrangement that was found for it, with no symmetry number or entropy of conformers, so values are for one bond. Changes of conformer and of hydrogen bonds, the moves of protons away from an intermediate's centre or within the reactants' and products' complexes, and a metal's uptake of water are all taken to be fast.", "barriers_and_rates": "The barrier is the largest rise in free energy along the path, from the separate reactants, their complex, or any intermediate that is reached before that rise's top. B3LYP-D4, with estimated thermal terms, judges which minima off the path are so reached. But where such a minimum seemed deep enough to raise the barrier, and its way in lay within about 30 kJ/mol of that top, ωB97M-V at 25 °C settles it for all methods. Every method's barrier is along the path that is lowest by ωB97M-V, which needn't be its own lowest. Rates are Eyring's, with no tunnelling or recrossing. The continuum is that of pure water at 25 °C at every temperature, which is a rough stand-in for a hot or concentrated bath, and its own entropy is counted in the energy. Bringing molecules together costs a gas's entropy here, so a barrier from the separate reactants probably grows too fast with temperature, by roughly 15 kJ/mol in 100 K, and these rates give no reliable activation energy."}, "known_errors": "These calculations missed their check against measurements, in every method. On 31 measured rates of molecules in water, ωB97M-V's barriers are 13 kJ/mol (17%) off on average, which is over a hundredfold in rate. It orders 49 of 53 clearly different pairs of molecules' rates rightly, but its differences are about as far off as the measured ones are large. Against 19 etch rates of Si, Ge and their compounds, each taken as one site's barrier, it's 27 kJ/mol (30%) off, and orders only 16 of 21 clear pairs rightly, so it doesn't predict selectivities. Its 22 activation energies are 30 kJ/mol (51%) too low on average. No molecule tested an oxidation, fluoride's attack on Si, or any bond of Si or Ge but Si–O, and nothing tested HfO₂, ZrO₂, a low-k film or any III–V compound but AlN. For Si–Si and Si–H bonds, ωB97M-V's barriers are 4 kJ/mol (5%) off on average against five etch rates of silicon, in baths with no oxidant. In our own tests, three new searches in place of the one, with an earlier and less thorough way of following them up, moved 102 barriers by 4 kJ/mol (6%) on average, 13 of them by over 10, and by at most 26. Converging and vibrating the structures again in a triple-zeta basis on every atom moved 21 smaller cases' barriers by 1.2 kJ/mol (1.4%) on average, and by at most 4. The forces leave out the grid's response. Adding it, on a finer grid, moved 34 structures' free energies by 0.3 kJ/mol on average (0.4% of a typical barrier), and by at most 3.", "separate_reactants": {"about": "The zero of every level is the cluster alone at 1 mol/L, and the etchant together with its waters at 1 mol/L, each in the continuum.", "cluster": {"centre": "Si3", "centre's_charge": 1.06, "centre's_neighbours": [{"atoms": "Si3–Si5", "group": "SiH₃, which leaves", "length_ang": 2.352, "bond_order": 0.93, "charge": 0.34}, {"atoms": "Si3–O2", "group": "O(Si)", "length_ang": 1.648, "bond_order": 0.73, "charge": -1.01, "hydrogen_bonds_accepted": 0, "angle_from_the_leaving_atom": 110}, {"atoms": "Si3–Si4", "group": "SiH₃", "length_ang": 2.352, "bond_order": 0.93, "charge": 0.34, "angle_from_the_leaving_atom": 115}, {"atoms": "Si3–O6", "group": "O(Si)", "length_ang": 1.649, "bond_order": 0.73, "charge": -1.01, "hydrogen_bonds_accepted": 0, "angle_from_the_leaving_atom": 107}], "highest_filled_eV": -9.104, "lowest_empty_eV": 0.824}, "etchant_with_its_waters": {"molecules": "HF + 3 H₂O", "highest_filled_eV": -11.694}}, "mechanism": "associative: the centre takes a new group, and the bond breaks afterwards", "lowest_path_found": [{"point": "the reactants' complex", "molecules": "Si₅H₁₂O₂ + HF + 3 H₂O", "free_energy_at_25_C_kJ_per_mol": {"ωB97M-V": 36.4, "PBE0-D3(BJ)": 34.5, "r²SCAN-D4": 36.9, "LC-ωPBE-D3(BJ)": 33.3, "ωB97M-V in C-PCM": 39.7}, "energy_without_thermal_terms_by_ωB97M-V_kJ_per_mol": -20.2, "centre": "Si3", "centre's_charge": 1.02, "centre's_neighbours": [{"atoms": "Si3–Si7", "group": "SiH₃, which leaves", "length_ang": 2.354, "bond_order": 0.93, "charge": 0.34}, {"atoms": "Si3–O2", "group": "O(Si)", "length_ang": 1.659, "bond_order": 0.72, "charge": -0.99, "hydrogen_bonds_accepted": 1, "angle_from_the_leaving_atom": 107}, {"atoms": "Si3–Si4", "group": "SiH₃", "length_ang": 2.354, "bond_order": 0.93, "charge": 0.35, "angle_from_the_leaving_atom": 115}, {"atoms": "Si3–O5", "group": "O(Si)", "length_ang": 1.66, "bond_order": 0.71, "charge": -0.99, "hydrogen_bonds_accepted": 1, "angle_from_the_leaving_atom": 111}]}, {"point": "saddle 1", "what": "Between the two ends of its descents, Si3–F8 forms, H25 moves from F8 to O9 and H30 moves from O9 to O10.", "unstable_mode_per_cm": "494i", "that_mode_mostly_changes": ["O10–H30", "O9–H30"], "free_energy_at_25_C_kJ_per_mol": {"ωB97M-V": 50.4, "PBE0-D3(BJ)": 53.7, "r²SCAN-D4": 45.4, "LC-ωPBE-D3(BJ)": 51.5, "ωB97M-V in C-PCM": 65.8}, "energy_without_thermal_terms_by_ωB97M-V_kJ_per_mol": -12.2, "centre": "Si3", "centre's_charge": 1.07, "centre's_neighbours": [{"atoms": "Si3–Si7", "group": "SiH₃, which leaves", "length_ang": 2.35, "bond_order": 0.93, "charge": 0.33}, {"atoms": "Si3–O2", "group": "O(Si)", "length_ang": 1.701, "bond_order": 0.65, "charge": -0.98, "hydrogen_bonds_accepted": 1, "angle_from_the_leaving_atom": 119}, {"atoms": "Si3–Si4", "group": "SiH₃", "length_ang": 2.351, "bond_order": 0.92, "charge": 0.33, "angle_from_the_leaving_atom": 122}, {"atoms": "Si3–O5", "group": "O(Si)", "length_ang": 1.748, "bond_order": 0.56, "charge": -1.04, "hydrogen_bonds_accepted": 0, "angle_from_the_leaving_atom": 91}, {"atoms": "Si3–F8", "group": "F", "length_ang": 1.942, "bond_order": 0.31, "charge": -0.63, "hydrogen_bonds_accepted": 1, "angle_from_the_leaving_atom": 88}], "other_changing_bonds": [{"atoms": "F8–H25", "length_ang": 1.514, "bond_order": 0.15}, {"atoms": "O9–H30", "length_ang": 1.206, "bond_order": 0.42}, {"atoms": "O10–H30", "length_ang": 1.21, "bond_order": 0.42}]}, {"point": "intermediate 1", "what": "an adduct", "molecules": "Si₅H₁₂O₂F⁻ + H₃O⁺ + 2 H₂O", "free_energy_at_25_C_kJ_per_mol": {"ωB97M-V": 47.0, "PBE0-D3(BJ)": 52.3, "r²SCAN-D4": 46.9, "LC-ωPBE-D3(BJ)": 49.1, "ωB97M-V in C-PCM": 61.3}, "energy_without_thermal_terms_by_ωB97M-V_kJ_per_mol": -17.9, "centre": "Si3", "centre's_charge": 1.12, "centre's_neighbours": [{"atoms": "Si3–Si7", "group": "SiH₃, which leaves", "length_ang": 2.355, "bond_order": 0.91, "charge": 0.31}, {"atoms": "Si3–O2", "group": "O(Si)", "length_ang": 1.684, "bond_order": 0.67, "charge": -0.99, "hydrogen_bonds_accepted": 0, "angle_from_the_leaving_atom": 118}, {"atoms": "Si3–Si4", "group": "SiH₃", "length_ang": 2.357, "bond_order": 0.91, "charge": 0.31, "angle_from_the_leaving_atom": 124}, {"atoms": "Si3–O5", "group": "O(Si)", "length_ang": 1.845, "bond_order": 0.45, "charge": -0.99, "hydrogen_bonds_accepted": 1, "angle_from_the_leaving_atom": 93}, {"atoms": "Si3–F8", "group": "F", "length_ang": 1.795, "bond_order": 0.41, "charge": -0.66, "hydrogen_bonds_accepted": 0, "angle_from_the_leaving_atom": 87}]}, {"point": "saddle 2", "what": "Between the two ends of its descents, Si3–Si7 breaks, H25 moves from O9 to O10 and H27 moves from O10 to Si7.", "unstable_mode_per_cm": "84i", "that_mode_mostly_changes": ["Si7–H27"], "free_energy_at_25_C_kJ_per_mol": {"ωB97M-V": 76.1, "PBE0-D3(BJ)": 83.8, "r²SCAN-D4": 79.2, "LC-ωPBE-D3(BJ)": 91.1, "ωB97M-V in C-PCM": 94.5}, "energy_without_thermal_terms_by_ωB97M-V_kJ_per_mol": 12.1, "centre": "Si3", "centre's_charge": 1.52, "centre's_neighbours": [{"atoms": "Si3–Si7", "group": "SiH₃, which leaves", "length_ang": 3.475, "bond_order": 0.13, "charge": -0.28}, {"atoms": "Si3–O2", "group": "O(Si)", "length_ang": 1.629, "bond_order": 0.74, "charge": -1.0, "hydrogen_bonds_accepted": 0, "angle_from_the_leaving_atom": 81}, {"atoms": "Si3–Si4", "group": "SiH₃", "length_ang": 2.328, "bond_order": 0.92, "charge": 0.32, "angle_from_the_leaving_atom": 71}, {"atoms": "Si3–O5", "group": "O(Si)", "length_ang": 1.647, "bond_order": 0.71, "charge": -0.99, "hydrogen_bonds_accepted": 1, "angle_from_the_leaving_atom": 82}, {"atoms": "Si3–F8", "group": "F", "length_ang": 1.643, "bond_order": 0.58, "charge": -0.6, "hydrogen_bonds_accepted": 0, "angle_from_the_leaving_atom": 177}], "other_changing_bonds": [{"atoms": "Si7–H27", "length_ang": 2.638, "bond_order": 0.04}, {"atoms": "O9–H25", "length_ang": 1.045, "bond_order": 0.61}, {"atoms": "O10–H25", "length_ang": 1.478, "bond_order": 0.21}]}, {"point": "the products' complex", "molecules": "Si₄H₉O₂F + SiH₄ + 3 H₂O", "free_energy_at_25_C_kJ_per_mol": {"ωB97M-V": -107.9, "PBE0-D3(BJ)": -75.5, "r²SCAN-D4": -90.9, "LC-ωPBE-D3(BJ)": -91.7, "ωB97M-V in C-PCM": -100.0}, "energy_without_thermal_terms_by_ωB97M-V_kJ_per_mol": -155.1, "centre": "Si3", "centre's_charge": 1.57, "centre's_neighbours": [{"atoms": "Si3–Si7", "group": "SiH₄, which leaves", "length_ang": 4.044, "bond_order": 0, "charge": 0.58}, {"atoms": "Si3–O2", "group": "O(Si)", "length_ang": 1.623, "bond_order": 0.75, "charge": -1.0, "hydrogen_bonds_accepted": 0}, {"atoms": "Si3–Si4", "group": "SiH₃", "length_ang": 2.336, "bond_order": 0.91, "charge": 0.33}, {"atoms": "Si3–O5", "group": "O(Si)", "length_ang": 1.622, "bond_order": 0.74, "charge": -1.0, "hydrogen_bonds_accepted": 0}, {"atoms": "Si3–F8", "group": "F", "length_ang": 1.629, "bond_order": 0.6, "charge": -0.59, "hydrogen_bonds_accepted": 0}], "imaginary_modes_counted_as_real_per_cm": ["15i"]}], "barrier": {"at_25_C_kJ_per_mol": {"ωB97M-V": 76.1, "PBE0-D3(BJ)": 83.8, "r²SCAN-D4": 79.2, "LC-ωPBE-D3(BJ)": 91.1, "ωB97M-V in C-PCM": 94.5}, "range_over_the_methods_kJ_per_mol": 18.4, "that_range_as_percent_of_ωB97M-V's_barrier": 24, "by_ωB97M-V_it_runs": "from the separate reactants to saddle 2", "its_parts_by_ωB97M-V_kJ_per_mol": {"energy_in_a_vacuum": 90.1, "the_continuum": -78.0, "zero_point_energy": 6.7, "thermal_enthalpy": -1.7, "minus_T_times_entropy": 58.9}, "the_same_rise_by_the_structures'_B3LYP-D4_kJ_per_mol": 105.9}, "rates": [{"celsius": 25, "barrier_by_ωB97M-V_kJ_per_mol": 76.1, "log10_of_the_rate_per_second_with_1_mol_per_L_of_etchant": {"ωB97M-V": -0.5, "PBE0-D3(BJ)": -1.9, "r²SCAN-D4": -1.1, "LC-ωPBE-D3(BJ)": -3.2, "ωB97M-V in C-PCM": -3.8}, "log10_of_the_dilute_rate_constant_from_the_separate_reactants_by_ωB97M-V_L_per_mol_s": -0.5}, {"celsius": 80, "barrier_by_ωB97M-V_kJ_per_mol": 86.6, "log10_of_the_rate_per_second_with_1_mol_per_L_of_etchant": {"ωB97M-V": 0.1, "PBE0-D3(BJ)": -1.1, "r²SCAN-D4": -0.4, "LC-ωPBE-D3(BJ)": -2.2, "ωB97M-V in C-PCM": -2.7}}], "another_path": {"mechanism": "associative: the centre takes a new group, and the bond breaks afterwards", "points": ["the reactants' complex", "saddle 1", "intermediate 1", {"point": "saddle 3", "what": "Between the two ends of its descents, Si3–Si7 breaks.", "unstable_mode_per_cm": "100i", "that_mode_mostly_changes": ["Si3–Si7"], "free_energy_at_25_C_kJ_per_mol": {"ωB97M-V": 85.7, "PBE0-D3(BJ)": 92.0, "r²SCAN-D4": 86.3, "LC-ωPBE-D3(BJ)": 101.2, "ωB97M-V in C-PCM": 103.3}, "energy_without_thermal_terms_by_ωB97M-V_kJ_per_mol": 22.2, "centre": "Si3", "centre's_charge": 1.48, "centre's_neighbours": [{"atoms": "Si3–Si7", "group": "SiH₃, which leaves", "length_ang": 3.327, "bond_order": 0.18, "charge": -0.25}, {"atoms": "Si3–O2", "group": "O(Si)", "length_ang": 1.633, "bond_order": 0.73, "charge": -1.01, "hydrogen_bonds_accepted": 0, "angle_from_the_leaving_atom": 81}, {"atoms": "Si3–Si4", "group": "SiH₃", "length_ang": 2.321, "bond_order": 0.93, "charge": 0.34, "angle_from_the_leaving_atom": 72}, {"atoms": "Si3–O5", "group": "O(Si)", "length_ang": 1.65, "bond_order": 0.71, "charge": -0.99, "hydrogen_bonds_accepted": 1, "angle_from_the_leaving_atom": 85}, {"atoms": "Si3–F8", "group": "F", "length_ang": 1.655, "bond_order": 0.56, "charge": -0.6, "hydrogen_bonds_accepted": 0, "angle_from_the_leaving_atom": 175}]}, {"point": "intermediate 2", "what": "an intermediate with the bond broken and a new group on the centre", "molecules": "Si₄H₉O₂F + SiH₃⁻ + H₃O⁺ + 2 H₂O", "free_energy_at_25_C_kJ_per_mol": {"ωB97M-V": 64.4, "PBE0-D3(BJ)": 72.3, "r²SCAN-D4": 64.4, "LC-ωPBE-D3(BJ)": 80.6, "ωB97M-V in C-PCM": 77.3}, "energy_without_thermal_terms_by_ωB97M-V_kJ_per_mol": 10.9, "centre": "Si3", "centre's_charge": 1.56, "centre's_neighbours": [{"atoms": "Si3–Si7", "group": "SiH₃, which leaves", "length_ang": 4.005, "bond_order": 0, "charge": -0.25}, {"atoms": "Si3–O2", "group": "O(Si)", "length_ang": 1.613, "bond_order": 0.77, "charge": -1.0, "hydrogen_bonds_accepted": 0, "angle_from_the_leaving_atom": 74}, {"atoms": "Si3–Si4", "group": "SiH₃", "length_ang": 2.343, "bond_order": 0.91, "charge": 0.33, "angle_from_the_leaving_atom": 81}, {"atoms": "Si3–O5", "group": "O(Si)", "length_ang": 1.643, "bond_order": 0.71, "charge": -1.0, "hydrogen_bonds_accepted": 1, "angle_from_the_leaving_atom": 68}, {"atoms": "Si3–F8", "group": "F", "length_ang": 1.626, "bond_order": 0.61, "charge": -0.59, "hydrogen_bonds_accepted": 0, "angle_from_the_leaving_atom": 171}]}, {"point": "saddle 4", "what": "Between the two ends of its descents, H24 moves from O10 to O11 and H29 moves from O11 to Si7.", "unstable_mode_per_cm": "194i", "that_mode_mostly_changes": ["O11–H24", "O10–H24"], "free_energy_at_25_C_kJ_per_mol": {"ωB97M-V": 62.4, "PBE0-D3(BJ)": 69.6, "r²SCAN-D4": 61.1, "LC-ωPBE-D3(BJ)": 77.7, "ωB97M-V in C-PCM": 74.4}, "energy_without_thermal_terms_by_ωB97M-V_kJ_per_mol": 11.2, "note": "By ωB97M-V, with the thermal terms, it lies under a neighbouring minimum, and so is no barrier from that side.", "centre": "Si3", "centre's_charge": 1.57, "centre's_neighbours": [{"atoms": "Si3–Si7", "group": "SiH₃, which leaves", "length_ang": 4.006, "bond_order": 0, "charge": -0.23}, {"atoms": "Si3–O2", "group": "O(Si)", "length_ang": 1.613, "bond_order": 0.77, "charge": -1.0, "hydrogen_bonds_accepted": 0, "angle_from_the_leaving_atom": 74}, {"atoms": "Si3–Si4", "group": "SiH₃", "length_ang": 2.343, "bond_order": 0.91, "charge": 0.33, "angle_from_the_leaving_atom": 81}, {"atoms": "Si3–O5", "group": "O(Si)", "length_ang": 1.642, "bond_order": 0.72, "charge": -1.0, "hydrogen_bonds_accepted": 1, "angle_from_the_leaving_atom": 68}, {"atoms": "Si3–F8", "group": "F", "length_ang": 1.626, "bond_order": 0.61, "charge": -0.59, "hydrogen_bonds_accepted": 0, "angle_from_the_leaving_atom": 171}], "other_changing_bonds": [{"atoms": "Si7–H29", "length_ang": 2.192, "bond_order": 0.25}, {"atoms": "O10–H24", "length_ang": 1.133, "bond_order": 0.49}, {"atoms": "O11–H24", "length_ang": 1.299, "bond_order": 0.34}, {"atoms": "O11–H29", "length_ang": 1.043, "bond_order": 0.64}]}, "the products' complex"], "barrier_at_25_C_kJ_per_mol": {"ωB97M-V": 85.7, "PBE0-D3(BJ)": 92.0, "r²SCAN-D4": 86.3, "LC-ωPBE-D3(BJ)": 101.2, "ωB97M-V in C-PCM": 103.3}}, "net_reaction": {"about": "That bond's reaction with the neutral reagent, between separate molecules in the continuum with no explicit water, each at 1 mol/L but for water, which is pure. Against eight measured equilibria, ωB97M-V's net reactions are 28 kJ/mol (109%) too favourable for the four in which HF replaces a borate's OH, and 6 (47%) off on average for the rest. Against the NBS tables (Wagman et al., J. Phys. Chem. Ref. Data 11, Suppl. 2, 1982), ωB97M-V in SMD hydrates a lone HF 14 kJ/mol (43%) too weakly, and a water 4 kJ/mol (16%) too strongly, which by itself makes the side with HF too high.", "smiles": "F + [SiH3]O[Si]([SiH3])([SiH3])O[SiH3] >> F[Si]([SiH3])(O[SiH3])O[SiH3] + [SiH4]", "free_energy_at_25_C_kJ_per_mol": {"ωB97M-V": -164.1, "PBE0-D3(BJ)": -139.7, "r²SCAN-D4": -159.4, "LC-ωPBE-D3(BJ)": -147.2, "CCSD(T)": -158.7, "ωB97M-V in C-PCM": -165.4}, "energy_without_thermal_terms_by_ωB97M-V_kJ_per_mol": -157.4}, "other_saddles_or_held_points": {"about": "These are the structures' own B3LYP-D4 energies, with no thermal terms, above the reactants' complex. None is on the paths above.", "list": [{"between": ["the reactants' complex", "intermediate 2"], "is_a_saddle": false, "energy_kJ_per_mol": 93.9, "changing_bonds_ang": ["Si–Si 4.62"]}]}, "starts_in_the_search": 8912, "series": ["Si–SiH₃, with SiH₃ or OSiH₃ on the centre, in which what changes is the number of OSiH₃ groups on the centre", "Si(OSiH₃)₂(SiH₃)–SiH₃ with each etchant"], "structures_ang": {"the separate cluster": ["Si -1.706 1.631 1.574", "O -1.235 0.445 0.529", "Si -0.069 -0.113 -0.492", "Si -0.745 -2.263 -1.166", "Si 0.263 1.429 -2.237", "O 1.358 -0.213 0.325", "Si 2.158 -0.848 1.620", "H -3.151 1.456 1.841", "H -0.941 1.516 2.838", "H -1.461 2.963 0.967", "H 0.276 -2.874 -2.057", "H -2.034 -2.189 -1.905", "H -0.927 -3.140 0.023", "H 0.695 2.743 -1.688", "H -0.995 1.623 -3.004", "H 1.313 0.931 -3.165", "H 1.735 -0.152 2.859", "H 1.857 -2.296 1.738", "H 3.609 -0.651 1.402"], "the reactants' complex": ["Si -2.194 -1.540 0.013", "O -1.044 -0.537 -0.647", "Si 0.486 -0.568 -1.288", "Si 1.251 -2.782 -1.515", "O 1.469 0.170 -0.172", "Si 2.388 1.538 0.045", "Si 0.411 0.685 -3.279", "F -2.929 0.966 4.042", "O -1.565 2.164 0.267", "O -0.893 1.433 2.813", "O 0.531 -0.856 2.354", "H -2.676 -0.926 1.268", "H -3.311 -1.678 -0.949", "H -1.584 -2.865 0.275", "H 0.283 -3.592 -2.299", "H 2.552 -2.758 -2.233", "H 1.446 -3.407 -0.180", "H 2.032 2.526 -1.000", "H 3.820 1.178 -0.064", "H 2.097 2.075 1.391", "H -0.254 1.993 -3.041", "H -0.370 -0.079 -4.288", "H 1.780 0.921 -3.805", "H -2.081 1.152 3.516", "H -0.973 2.786 -0.183", "H -1.427 1.311 -0.186", "H -0.369 0.601 2.687", "H -1.109 1.747 1.898", "H 1.017 -0.605 1.546", "H 1.217 -1.053 3.010"], "saddle 1": ["Si -2.057 -0.461 1.376", "O -0.873 0.301 0.511", "Si -0.255 0.115 -1.063", "Si -1.777 -0.432 -2.770", "O -0.189 1.834 -1.372", "Si -1.055 3.094 -0.792", "Si 2.066 -0.060 -1.382", "F -0.297 -1.797 -0.726", "O 1.018 -2.856 1.155", "O 2.328 -1.191 2.317", "O 1.133 1.121 2.222", "H -3.165 -0.874 0.484", "H -1.528 -1.647 2.091", "H -2.558 0.514 2.374", "H -1.045 -1.109 -3.881", "H -2.849 -1.371 -2.336", "H -2.449 0.758 -3.367", "H -0.864 4.255 -1.698", "H -0.614 3.492 0.571", "H -2.509 2.781 -0.730", "H 2.377 0.251 -2.809", "H 2.672 -1.388 -1.088", "H 2.795 0.951 -0.563", "H 0.398 0.969 1.585", "H 0.485 -2.442 0.399", "H 0.371 -3.224 1.781", "H 1.901 -0.270 2.267", "H 3.202 -1.124 1.897", "H 1.676 1.819 1.824", "H 1.663 -2.009 1.723"], "intermediate 1": ["Si -3.135 1.715 1.984", "O -1.909 0.765 1.448", "Si -0.576 0.984 0.441", "Si -0.895 0.677 -1.874", "O -0.124 -0.784 0.716", "Si -0.965 -1.876 1.626", "Si 1.415 1.772 1.419", "F -1.015 2.707 0.196", "O 3.109 0.338 -1.663", "O 1.868 -1.642 -0.540", "O 0.858 -3.139 -2.396", "H -2.636 2.861 2.784", "H -3.986 0.866 2.854", "H -3.965 2.228 0.865", "H -2.118 1.381 -2.357", "H -1.009 -0.746 -2.308", "H 0.251 1.258 -2.639", "H -2.341 -2.104 1.122", "H -0.220 -3.160 1.516", "H -1.022 -1.503 3.060", "H 2.408 0.721 1.784", "H 1.088 2.509 2.677", "H 2.122 2.747 0.538", "H 0.187 -2.625 -2.875", "H 3.726 0.802 -1.074", "H 2.495 1.023 -1.976", "H 1.041 -1.274 -0.001", "H 2.353 -0.854 -0.962", "H 1.505 -2.225 -1.291", "H 1.492 -3.422 -3.075"], "saddle 2": ["Si -1.497 -2.279 -0.397", "O -1.068 -1.065 0.640", "Si -1.132 0.546 0.875", "Si -2.807 1.716 -0.240", "O 0.360 1.241 0.936", "Si 1.277 2.331 0.069", "Si -0.436 0.528 -2.529", "F -1.533 0.611 2.467", "O 2.096 -2.056 1.584", "O 2.175 -1.257 -0.806", "O 1.833 0.010 2.981", "H -0.425 -2.536 -1.382", "H -1.698 -3.490 0.435", "H -2.758 -1.942 -1.094", "H -3.827 2.209 0.735", "H -2.250 2.895 -0.943", "H -3.498 0.826 -1.203", "H 2.148 2.985 1.074", "H 0.411 3.341 -0.574", "H 2.117 1.644 -0.932", "H -1.538 -0.101 -3.370", "H -0.364 1.873 -3.239", "H 0.744 -0.126 -3.248", "H 2.286 -1.992 -1.430", "H 2.079 -1.739 0.588", "H 1.968 -1.216 2.206", "H 1.398 -0.759 -1.138", "H 1.275 0.583 2.411", "H 1.323 -0.128 3.796", "H 1.341 -2.654 1.726"], "the products' complex": ["Si -0.343 -2.126 2.694", "O -0.811 -2.032 1.115", "Si -0.624 -1.482 -0.400", "Si 1.512 -1.804 -1.289", "O -1.192 0.029 -0.557", "Si -1.926 1.347 0.114", "Si -0.931 0.689 -3.798", "F -1.652 -2.400 -1.268", "O 2.022 2.198 -0.723", "O 1.420 0.249 1.160", "O 0.361 1.907 3.084", "H -1.096 -3.246 3.304", "H 1.109 -2.396 2.788", "H -0.676 -0.867 3.397", "H 2.022 -0.557 -1.902", "H 1.455 -2.861 -2.333", "H 2.436 -2.251 -0.218", "H -1.072 2.533 -0.111", "H -2.120 1.125 1.566", "H -3.238 1.544 -0.543", "H -0.487 -0.709 -3.580", "H -2.338 0.845 -3.362", "H -0.827 1.007 -5.244", "H -0.427 1.466 3.439", "H 1.812 1.476 -0.084", "H 1.447 2.022 -1.482", "H 1.067 0.817 1.887", "H 2.216 -0.160 1.528", "H -0.061 1.615 -3.035", "H 0.942 2.021 3.853"], "saddle 3": ["Si -1.229 -2.527 0.772", "O -1.010 -1.002 0.179", "Si -1.220 0.585 0.499", "Si -2.892 1.738 -0.624", "O 0.213 1.352 0.782", "Si 1.254 2.383 -0.016", "Si -0.361 0.821 -2.707", "F -1.773 0.508 2.057", "O 2.583 -1.757 1.284", "O 1.788 -1.388 -1.086", "O 1.558 -0.048 2.801", "H -0.450 -2.708 2.019", "H -2.667 -2.759 1.048", "H -0.753 -3.478 -0.258", "H -4.072 1.954 0.267", "H -2.389 3.070 -1.036", "H -3.355 0.974 -1.807", "H 2.247 1.628 -0.806", "H 1.955 3.107 1.073", "H 0.525 3.357 -0.856", "H -1.057 -0.314 -3.448", "H -1.009 1.983 -3.442", "H 0.954 0.805 -3.478", "H 1.553 -2.225 -1.520", "H 2.224 -1.610 0.314", "H 2.130 -1.062 1.938", "H 0.985 -0.830 -1.153", "H 1.026 0.534 2.213", "H 0.925 -0.438 3.425", "H 2.319 -2.652 1.566"], "intermediate 2": ["Si 1.986 -1.353 -0.972", "O 0.694 -1.527 0.040", "Si -0.861 -1.552 0.466", "Si -2.309 -2.442 -1.146", "O -1.264 -0.074 1.060", "Si -2.501 1.051 1.081", "Si -0.513 1.298 -2.326", "F -0.916 -2.525 1.768", "O 3.049 -0.348 2.328", "O 1.047 1.241 1.940", "O 1.401 2.635 -0.053", "H 1.534 -1.424 -2.379", "H 2.651 -0.060 -0.710", "H 2.926 -2.464 -0.693", "H -3.412 -1.498 -1.439", "H -2.886 -3.704 -0.610", "H -1.545 -2.749 -2.378", "H -3.413 0.725 2.201", "H -3.232 1.008 -0.202", "H -1.873 2.371 1.295", "H -1.829 1.954 -2.732", "H -0.014 0.976 -3.731", "H -1.087 -0.081 -2.014", "H 1.224 1.872 1.063", "H 3.816 -0.101 1.787", "H 3.366 -0.305 3.245", "H 0.260 0.689 1.723", "H 1.841 0.616 2.083", "H 0.801 2.239 -0.796", "H 1.057 3.531 0.102"], "saddle 4": ["Si 1.979 -1.361 -0.960", "O 0.686 -1.538 0.049", "Si -0.872 -1.560 0.469", "Si -2.315 -2.441 -1.153", "O -1.276 -0.083 1.061", "Si -2.495 1.059 1.073", "Si -0.509 1.298 -2.315", "F -0.936 -2.535 1.768", "O 3.090 -0.343 2.312", "O 1.054 1.242 1.944", "O 1.361 2.625 -0.033", "H 1.532 -1.449 -2.367", "H 2.630 -0.058 -0.709", "H 2.929 -2.459 -0.667", "H -3.410 -1.490 -1.451", "H -2.903 -3.700 -0.622", "H -1.546 -2.751 -2.382", "H -3.424 0.743 2.182", "H -3.213 1.031 -0.218", "H -1.853 2.370 1.298", "H -1.820 1.950 -2.736", "H 0.022 0.992 -3.710", "H -1.075 -0.087 -2.021", "H 1.213 1.893 1.030", "H 3.850 -0.086 1.765", "H 3.416 -0.302 3.226", "H 0.272 0.680 1.744", "H 1.849 0.626 2.077", "H 0.763 2.221 -0.786", "H 1.002 3.513 0.135"]}, "run_times": ["search by a learned potential (OrbMol-v2) plus a model of solvation (30 atoms): 696 s on 32 vCPUs (AMD EPYC).", "convergence of saddles, with the descents to their ends, by B3LYP-D4 in C-PCM water, in PySCF, 5 runs (30 atoms): 834 to 1,629 s each on 16 vCPUs (AMD EPYC).", "relaxation of the lowest candidates by B3LYP-D4 in C-PCM water, in PySCF, 5 runs (30 atoms): 72 to 712 s each on 16 vCPUs (AMD EPYC).", "vibrations by B3LYP-D4 in C-PCM water, in PySCF, 8 runs (30 atoms): 587 to 1,036 s each on 32 vCPUs (AMD EPYC, Intel Xeon).", "def2-TZVPD single points in PySCF, in four functionals in SMD water, and in ωB97M-V also in C-PCM and a vacuum, 10 runs (30 atoms): 562 to 784 s each on 8 vCPUs (AMD EPYC, Intel Xeon).", "search by a learned potential (OrbMol-v2) plus a model of solvation, 3 runs (11 to 19 atoms): 107 to 238 s each on 16 vCPUs (AMD EPYC).", "relaxation of the lowest candidates by B3LYP-D4 in C-PCM water, in PySCF, 2 runs (16 to 19 atoms): 238 to 257 s each on 8 vCPUs (AMD EPYC, Intel Xeon).", "vibrations by B3LYP-D4 in C-PCM water, in PySCF, 2 runs (16 to 19 atoms): 166 to 291 s each on 16 vCPUs (AMD EPYC).", "relaxation of the lowest candidates by B3LYP-D4 in C-PCM water, in PySCF, 3 runs (2 to 11 atoms): 12 to 117 s each on 4 vCPUs (AMD EPYC).", "vibrations by B3LYP-D4 in C-PCM water, in PySCF, 3 runs (2 to 11 atoms): 7 to 113 s each on 4 vCPUs (AMD EPYC).", "search by a learned potential (OrbMol-v2) plus a model of solvation, 2 runs (2 to 5 atoms): 11 to 16 s each on 4 vCPUs (AMD EPYC).", "def2-TZVPD single points in PySCF, in four functionals in SMD water, and in ωB97M-V also in C-PCM and a vacuum, 5 runs (2 to 19 atoms): 11 to 304 s each on 4 vCPUs (AMD EPYC, Intel Xeon)."]}